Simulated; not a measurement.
{"formula": "Ba12SrCa6", "space_group": "R-3", "property": "relaxed structure and formation energy", "method": {"name": "r²SCAN", "program": "dft", "known_error": "On alloys and other crystals with few anions or none in our tests, it missed measured formation enthalpies by 0.05 eV per atom and volumes by 1.5% on average. Its competing phases and elements may have used any of our builds. Put on one zero, their energies agreed within 0.13 meV per atom in nine of ten, but about one magnetic run in fifty ended in another state."}, "notes": ["The hull is built from a list of measured and predicted phases of these elements, in the same method. Most of those were relaxed by a learned potential and then loosely by DFT, which in a few left the potential's cell as it was.", "The states at the Fermi level are averaged over about 0.1 eV.", "A label such as Ba1 counts that element's sites, in the structure's order.", "The formation energy is relative to bcc Ba, fcc Sr (ferromagnetic in r²SCAN, unlike the real metal; the moments lower that metal by about 8 meV per Sr atom) and fcc Ca."], "caution": "Some of these results are doubtful; see the notes after them.", "values": {"formation_energy_eV_per_atom": 0.037, "energy_above_hull_meV_per_atom": 46, "cohesive_energy_eV_per_atom": 2.0, "band_gap_eV": 0.0, "states_at_fermi_level_per_eV_per_atom": 1.03, "unenhanced_sommerfeld_coefficient_mJ_per_K2_per_mol_of_atoms": 2.42, "density_g_per_cm3": 2.87, "volume_Å3_per_atom": 60.26, "magnetic_order": "ferromagnetic", "kind_of_order_is_decided_in_this_method": false, "net_moment_μB_per_formula_unit": 0.84, "dimensions_of_bonding": 3, "is_polar": false, "nearest_neighbours_Å": {"Sr–Ca": 3.96, "Ba–Ca": 4.18}, "neighbours": {"Ba1": "5 Ca at 4.18 to 4.64 Å, 6 Ba at 4.19 to 4.93 Å and 1 Sr at 4.34 Å", "Ba2": "4 Ca at 4.19 to 4.60 Å and 8 Ba at 4.31 to 4.93 Å", "Sr": "6 Ca at 3.96 Å and 6 Ba at 4.34 Å [icosahedron]", "Ca": "1 Sr at 3.96 Å, 2 Ca at 4.11 Å and 9 Ba at 4.18 to 4.64 Å [distorted icosahedron]"}, "lowest_mixture_of_other_formulas": [{"formula": "Ba13Sr2", "space_group": "P-1", "share_of_atoms": 0.395, "formation_energy_eV_per_atom": -0.022, "structure_is_from": "Alexandria"}, {"formula": "Ca", "share_of_atoms": 0.316}, {"formula": "Ba", "share_of_atoms": 0.289}], "energy_above_that_mixture_meV_per_atom": 46}, "structure": {"cell": {"a": 14.587, "c": 18.639}, "sites": [["Ba", "18f", 0.0296, 0.1887, 0.8123], ["Ba", "18f", 0.0572, 0.846, 0.411], ["Sr", "3a", 0, 0, 0], ["Ca", "18f", 0.0372, 0.4418, 0.7013]], "relaxed_in": "r²SCAN", "before_relaxation": {"source": "a calculated one from the Alexandria database", "space_group": "R-3", "cell": {"a": 14.407, "c": 18.277}, "sites": [["Ba", "18f", 0.0331, 0.1889, 0.8133], ["Ba", "18f", 0.0582, 0.8464, 0.4109], ["Sr", "3a", 0, 0, 0], ["Ca", "18f", 0.0366, 0.4414, 0.7011]]}}, "notes_on_the_results": {"notes": ["DFT reaches this structure both by itself and after a learned potential has taken the relaxation's first steps. No distortion of lower symmetry was looked for, except any that an order of spins or orbitals brings, so the crystal may be unstable against one.", "Another structure of this formula, one from Alexandria in space group R-3 too but with its atoms arranged differently, lies 18 meV per atom below the crystal. That structure has a formation energy of 0.019 eV per atom and 57.9 Å³ per atom, and is listed with 19 atoms in its primitive cell. On its own mesh of k-points, that structure's gap is zero in r²SCAN.", "The magnetic order is undecided, since no order with opposed spins was tried. DFT often gives a metal weak moments that the real one lacks, so this one's may not be real."]}, "run_times": {"relaxation_and_ground_state": ["The learned potential PET-MAD, first guess at the structure, which DFT may not use (19 atoms): 16 s on 4 vCPUs (AMD EPYC).", "r²SCAN single point, 5 runs (19 atoms): from 10 s (32 k-points, light settings) to 2.5 min (32 k-points, spin-polarised, light settings) on 16 vCPUs (Intel Xeon), summing to 7.0 min.", "r²SCAN relaxation, 5 runs (19 atoms): from 32 s (100 k-points, 2 steps) to 4.2 min (50 k-points, spin-polarised, 6 steps) on 16 vCPUs (Intel Xeon), summing to 13 min.", "r²SCAN single point with band energies (19 atoms, 100 k-points, bands at 53 k-points, spin-polarised): 6.5 min on 16 vCPUs (Intel Xeon).", "Together these used 7.0 vCPU-hours."]}}